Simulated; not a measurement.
{"formula": "Nd2Zn15Ge2", "space_group": "R-3m", "property": "Bader charges", "method": {"name": "r²SCAN, with Bader's analysis of the density", "program": "our DFT code", "known_error": "In our tests on ten compounds of lanthanides with 4f in the core, our DFT code's charge on the lanthanide was 0.03 to 0.08 e higher than VASP's, and no other element's differed by more."}, "notes": ["Sites are numbered by element in the order of the structure's list, and are given only where an element's atoms differ by 0.05 e or more.", "A Bader charge is not an oxidation state: in a salt it's usually smaller, and in an alloy it also counts how the atoms share the space.", "Our own script averages the atoms' charges, and gives any maximum of the density on a bond between two like atoms of a non-metal or metalloid to those atoms.", "Electrons between the atoms, as in an electride, count as an atom's unless the density has a maximum there.", "The remaining notes are on the crystal's structure and ground state.", "Nd is calculated as trivalent, with its 4f electrons held in the core, so their moment and levels are left out. Its PAW file is pslibrary's, regenerated with an added f projector that was set by agreement with VASP."], "structure": {"cell": {"a": 9.184, "c": 12.744}, "sites": [["Nd", "6c", 0, 0, 0.3331], ["Zn", "9d", 0.5, 0, 0.5], ["Zn", "18f", 0.3132, 0, 0], ["Zn", "18h", 0.1603, 0.8397, 0.4919], ["Ge", "6c", 0, 0, 0.0986]], "relaxed_in": "r²SCAN", "starting_structure": "a measured one from the Crystallography Open Database"}, "values": {"mean_charges_e": {"Nd": 1.42, "Zn": -0.14, "Ge": -0.37}, "charges_of_unlike_sites_e": {"Zn1": -0.07, "Zn2": -0.15, "Zn3": -0.17}, "mean_basin_volumes_Å3": {"Nd": 20.2, "Zn": 15.4, "Ge": 19.6}}, "ground_state": {"method": "r²SCAN", "program": "our DFT code", "energy_above_hull_meV_per_atom": 74, "magnetic_order_without_4f_moments": "none"}, "run_times": {"this_property": ["Our DFT code, r²SCAN single point with Bader charges (19 atoms, 400 k-points): 30 s on 16 vCPUs (AMD EPYC)."]}}